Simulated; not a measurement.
{"formula": "Ba4Ni3CoS8", "space_group": "Amm2", "property": "orbital make-up of the electronic states", "method": {"name": "r²SCAN, with Löwdin's projections of the states", "program": "our DFT code", "known_error": "In our tests on 61 crystals, our DFT code and VASP agreed within 0.05 eV on a centre and 1 point on a share nine times in ten, but another choice of orbitals often changes a share by 10 to 60% of itself, and typically moves a centre by 0.1 eV, or by 0.3 for an early metal's d and 0.7 for a metal's p."}, "notes": ["Our DFT code projects the states on free atoms' orbitals, made orthogonal by Löwdin's method, and our own script averages over energy, so counts and shares are approximate.", "A shell's centre is the mean energy of the middle 80% of its filled states, over all its element's atoms, and its marks are the means around their 10% and 90% points. Its count includes its share of the bonds, so a formally empty shell has one too.", "Energies are from the Fermi level, and states are counted down to −12 eV, or −17 for Ba 5p and S 3p. A shell may have gaps between its marks, so its centre is a mean and needn't be a level. Weight in a distant band can pull a mark far out, and the centre too.", "Densities of states are of both spins, and are converged to about 5%, except beside narrow peaks and in dips. Those at the Fermi level are averaged over about 0.1 eV, so beside a steep edge they take in its tail.", "The rest of the states lies in shells that aren't named, such as most elements' outer s, or in no orbital, as between the atoms. Most metals' empty p shells aren't projected on, so their neighbours' counts and shares take in part of that weight.", "The empty d shell of Ba is projected on for the shares, and not for the counts.", "The d shell of Ba is wide enough to take in part of the neighbours' states, so its weight at the Fermi level can be too high.", "These states are calculated without spin–orbit coupling, which would split Ba 5p.", "The remaining notes are on the crystal's structure and ground state.", "Without a U, r²SCAN can turn an insulating sulfide or selenide with moments into a metal, as r²SCAN did GaV₄S₈ in our tests, though most such metals had no gap in HSE06 either.", "r²SCAN can give a metal moments that are too large, or that the real one lacks, and can choose the wrong order."], "caution": "The crystal's structure or ground state is in some doubt; see the notes after the results.", "structure": {"cell": {"a": 4.514, "b": 9.005, "c": 17.783}, "sites": [["Ba", "2a", 0, 0, 0], ["Ba", "2a", 0, 0, 0.4985], ["Ba", "4e", 0.5, 0.247, 0.1957], ["Ni", "2a", 0, 0, 0.3066], ["Ni", "4e", 0.5, 0.2508, 0.89], ["Co", "2a", 0, 0, 0.8038], ["S", "2a", 0, 0, 0.1769], ["S", "2a", 0, 0, 0.6762], ["S", "2b", 0.5, 0, 0.3479], ["S", "2b", 0.5, 0, 0.8489], ["S", "4d", 0, 0.2492, 0.8488], ["S", "4e", 0.5, 0.2497, 0.5195]], "relaxed_in": "r²SCAN", "starting_structure": "a calculated one from the Alexandria database"}, "values": {"filled_shells": {"Ba 5p": {"electrons_per_atom": 6.0, "centre_eV": -12.92, "lower_mark_eV": -13.7, "upper_mark_eV": -11.9}, "Ni 3d": {"electrons_per_atom": 8.6, "centre_eV": -2.58, "lower_mark_eV": -4.6, "upper_mark_eV": -1.0}, "Co 3d": {"electrons_per_atom": 7.5, "centre_eV": -2.79, "lower_mark_eV": -4.9, "upper_mark_eV": -0.8}, "S 3p": {"electrons_per_atom": 5.1, "centre_eV": -3.07, "lower_mark_eV": -5.7, "upper_mark_eV": -1.1}}, "states_at_the_fermi_level_per_eV_per_atom": 0.31, "mean_states_per_eV_per_atom_in_ranges_from_the_fermi_level": {"−1.5 to 0 eV": 0.61, "−0.3 to 0 eV": 0.26, "0 to 0.3 eV": 0.18, "0 to 1.5 eV": 0.31}, "shares_at_the_fermi_level_percent": {"Ni 3d": 55, "S 3p": 24, "Co 3d": 10, "Ba 5d": 6, "the rest": 5}, "states_at_the_fermi_level_per_eV_per_atom_of_its_element": {"Ba 5d": 0.076, "Ni 3d": 0.91, "Co 3d": 0.48, "S 3p": 0.15}}, "ground_state": {"method": "r²SCAN", "program": "our DFT code", "energy_above_hull_meV_per_atom": 29, "magnetic_order": "antiferromagnetic"}, "notes_on_the_results": {"notes": ["Within 1.5 eV of the Fermi level the density of states, per eV and atom and averaged over about 0.1 eV, is highest (1.07) at −1.30 eV. Within 1.5 eV of the Fermi level it is lowest (0.14) at +0.20 eV.", "The remaining notes are on the crystal's structure and ground state.", "In its magnetic order, a distortion strains the crystal by up to 0.3% and shifts atoms by up to 0.02 Å, which is averaged out in the structure that is given."]}, "run_times": {"this_property": ["Our DFT code, r²SCAN single point with density of states, 2 runs (32 atoms, 100 k-points, 8×8×8 k-mesh for the density of states, spin-polarised): 6.7 to 15 min each on 16 vCPUs.", "Of these, the runs added for the analysis of the shells (methods run: r²SCAN) used 4.1 vCPU-hours.", "Of these, the runs added for the analysis of the Fermi level (methods run: r²SCAN) used 1.8 vCPU-hours.", "A calculation may also rest on runs that weren't added for it."]}}